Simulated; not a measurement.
{"formula": "Ta6AlSn", "space_group": "Pm-3", "property": "Mössbauer parameters", "of": {"nucleus": "119Sn"}, "method": {"name": "r²SCAN", "program": "dft", "known_error": "In our tests its isomer shifts missed 27 measured ones by 0.12 mm/s on average, and its splittings were typically a quarter off, and too large for tin(II)."}, "notes": ["The parameters are for atoms at rest. Velocities are for the γ ray of 23.87 keV.", "The isomer shift is against CaSnO₃ or SnO₂, from the density at the nucleus by a straight line that is fitted to the measured shifts of 27 sites. How well it ranks similar crystals hasn't been tested.", "The values leave out spin–orbit coupling.", "The remaining notes are on the crystal's structure and ground state.", "r²SCAN puts grey tin, the reference for Sn, about 0.1 eV per atom too far below white tin, the metal (against the real difference in Mehl et al., arXiv:2010.07168). So a metal's formation energy can be about 0.1 eV too high for each Sn atom, as our fit to measured intermetallics also finds, with a wide scatter. That changes its energy above the hull only where elemental Sn is a competing phase."], "values": {"sites": {"Sn": {"isomer_shift_mm_per_s": 1.3, "quadrupole_splitting_mm_per_s": 0}}}, "structure": {"cell": {"a": 5.241}, "sites": [["Ta", "6f", 0.2464, 0, 0.5], ["Al", "1a", 0, 0, 0], ["Sn", "1b", 0.5, 0.5, 0.5]], "relaxed_in": "r²SCAN", "starting_structure": "a guess, made by putting other elements into a known structure and scaling its cell"}, "ground_state": {"method": "r²SCAN", "program": "dft", "energy_above_hull_meV_per_atom": 61, "magnetic_order": "none"}, "notes_on_the_results": {"notes": ["By Löwdin's projections, Sn's valence shell holds 1.22 s and 3.13 p electrons. These counts move charge from anions to cations, so they compare only between sites with like neighbours, and to about 0.03 electron. In a few test crystals an s electron was worth about +3.6 mm/s of shift, and a p electron −0.4."]}, "run_times": {"this_property": ["r²SCAN single point with electric field gradients (8 atoms, 2,662 k-points): 9 s on 16 vCPUs (AMD EPYC).", "r²SCAN single point with electric field gradients (8 atoms, 1,372 k-points): 15 s on 4 vCPUs (AMD EPYC).", "r²SCAN single point (8 atoms, 686 k-points): 13 s on 4 vCPUs (AMD EPYC).", "Together these used 4.3 vCPU-minutes."]}}